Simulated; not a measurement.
{"formula": "NaGeS2", "space_group": "P2/m", "property": "orbital make-up of the electronic states", "method": {"name": "r²SCAN, with Löwdin's projections of the states", "program": "our DFT code", "known_error": "In our tests on 61 crystals, our DFT code and VASP agreed within 0.05 eV on a centre and 1 point on a share nine times in ten, but another choice of orbitals often changes a share by 10 to 60% of itself, and typically moves a centre by 0.1 eV, or by 0.3 for an early metal's d and 0.7 for a metal's p."}, "notes": ["Our DFT code projects the states on free atoms' orbitals, made orthogonal by Löwdin's method, and our own script averages over energy, so counts and shares are approximate.", "A shell's centre is the mean energy of the middle 80% of its filled states, over all its element's atoms, and its marks are the means around their 10% and 90% points. Its count includes its share of the bonds, so a formally empty shell has one too.", "Energies are from the valence-band top, and states are counted down to −17 eV. A shell may have gaps between its marks, so its centre is a mean and needn't be a level. Weight in a distant band can pull a mark far out, and the centre too.", "The shares of the highest filled and the lowest empty state are means over any states that are degenerate with them. Those within 0.3 eV can differ, since a flatter band nearby can outweigh that state.", "The rest of the states lies in shells that aren't named, such as most elements' outer s, or in no orbital, as between the atoms. Most metals' empty p shells aren't projected on, so their neighbours' counts and shares take in part of that weight.", "The remaining notes are on the crystal's structure and ground state.", "The gap in r²SCAN is typically 20 to 30% too narrow, by our tests."], "structure": {"cell": {"a": 6.79, "b": 3.621, "c": 8.381, "beta": 111.91}, "sites": [["Na", "1a", 0, 0, 0], ["Na", "1g", 0.5, 0, 0.5], ["Ge", "2n", 0.0462, 0.5, 0.6549], ["S", "2m", 0.2689, 0, 0.7606], ["S", "2n", 0.2183, 0.5, 0.2632]], "relaxed_in": "r²SCAN", "starting_structure": "a calculated one from the Alexandria database"}, "values": {"filled_shells": {"Ge 4s": {"electrons_per_atom": 1.3, "centre_eV": -9.56, "lower_mark_eV": -14.1, "upper_mark_eV": -5.1}, "Ge 4p": {"electrons_per_atom": 2.3, "centre_eV": null, "lower_mark_eV": null, "upper_mark_eV": -2.1}, "S 3p": {"electrons_per_atom": 4.7, "centre_eV": -2.28, "lower_mark_eV": -5.1, "upper_mark_eV": -0.7}}, "shares_within_0.3_eV_of_the_valence_band_top_percent": {"S 3p": 96, "Ge 4p": 2, "the rest": 2}, "shares_within_0.3_eV_of_the_conduction_band_bottom_percent": {"S 3p": 38, "Ge 4s": 28, "Ge 4p": 17, "the rest": 17}, "shares_of_the_highest_filled_state_percent": {"S 3p": 98, "Ge 4p": 1, "the rest": 1}, "shares_of_the_lowest_empty_state_percent": {"S 3p": 36, "Ge 4s": 30, "Ge 4p": 16, "the rest": 18}}, "ground_state": {"method": "r²SCAN", "program": "our DFT code", "energy_above_hull_meV_per_atom": 15, "magnetic_order": "none"}, "notes_on_the_results": {"notes": ["Part of Ge 4p lies far down, among the s bands, which pull its lower mark down to −12.7 eV, and can pull its centre too, which comes out at −5.48 eV, so neither is given as a value.", "The remaining notes are on the crystal's structure and ground state.", "Another structure of this formula, one built by analogy with a form of LiGeSe₂, in space group P-1, lies 13 meV per atom below the crystal."]}, "run_times": {"this_property": ["Our DFT code, r²SCAN single point with density of states (8 atoms, 112 k-points, 945-point k-mesh for the density of states): 9 s on 16 vCPUs (AMD EPYC)."]}}